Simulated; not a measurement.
{"material": "AlN with Zn on 16.7% of the cation sites and Hf on 16.7% of the cation sites, as a (0001) film at +1% biaxial strain", "wanted": "its permittivity, stiffness and piezoelectric constants", "series": ["AlN with 8 X on cation sites and 8 Hf on cation sites, in a cell of 48 formula units, as a film at +1% strain: the element X changes", "AlN with 8 Zn on cation sites and 8 X on cation sites, in a cell of 48 formula units, as a film at +1% strain: the element X changes", "AlN with n Zn on cation sites and n Hf on cation sites, in a cell of 48 formula units, as a film at +1% strain: the number n changes", "AlN with 8 Zn on cation sites and 8 Hf on cation sites, in a cell of 48 formula units, as a film: the strain changes"], "method": "Plane-wave PAW DFT in our DFT code, at 0 K, in a neutral periodic cell of 48 formula units, Al32Zn8Hf8N48, with a smooth cutoff centred at 570 eV (510 in HSE06). Structures were searched with the learned potential PET-MAD, and relaxed on the forces of r²SCAN+rVV10. The cations are in one fixed quasi-random arrangement. The film is a bulk cell with no surfaces, whose plane is held at this strain from the same composition's stress-free wurtzite phase (positive is tensile). Its height is free. Values in r²SCAN, PBEsol and LDA are each relaxed again in that functional, on its own lattice. Gaps are between the last filled and the first empty level on four k-points that include Γ, after a search for lower electronic states, and HSE06's are on the r²SCAN+rVV10 structures. Optical permittivities and Born charges are by perturbation theory, on k-points that our DFT code refines. The ions' harmonic response, the stiffness and the Berry phases are by finite differences on the k-point (¼, ¼, ¼).", "definitions": "Permittivities are relative and at fixed strain, stiffnesses are at fixed field, and piezoelectric constants are the proper ones. All are those of one domain, with no part from moving walls, hopping defects or a change of phase. Axis 3 is c, from a cation to the anion that it bonds along c, and the tensors are averaged about it. d33f = e33/C33 and e31f = e31 − e33·C13/C33 are a clamped film's, kt² = e33²/(e33² + ε₀·ε33·C33), and the sound speed is the longitudinal one at open circuit. Stiffnesses are the slopes of the stress in the strained state, and C13 is that of σ3. The effective polar frequency is that at which one vibration with all the Born charges' strength would give the ions' part of the permittivity. The shifts are means along axis 3, for a field or a strain along it, and linearity is tested only there. Coordinations are Hoppe's effective ones.", "known_errors": ["Mean errors of r²SCAN+rVV10 against measurements at room temperature, with marks that were set beforehand: undoped wurtzites' stiffness, 5% on 15 values (mark 10%); undoped wurtzites' piezoelectric constants, 17% on 6 values (mark 20%); undoped wurtzites' static permittivity, 8% on 5 values (mark 15%); AlScN's stiffness, 5% on 14 values (mark 10%) and 8% on 6 changes with doping (mark 50%); AlScN's piezoelectric constants e, 10% on 11 values (mark 20%) and 22% on 2 changes with doping (mark 50%); AlScN's piezoelectric constants d, 13% on 7 values (mark 30%); d33 in wurtzite alloys other than AlScN, 57% on 4 values (mark 30%), which misses; their gain in d33, 37% on 6 changes with doping (mark 50%); AlN alloys' coupling, 36% on 7 values (mark 30%) and 65% on 2 changes with doping (mark 50%), which misses; AlN alloys' sound speed, 6% on 5 values (mark 7%) and 20% on 3 changes with doping (mark 50%); AlN alloys' static permittivity, 19% on 8 values (mark 20%); wurtzites' optical permittivity, 12% on 11 values (mark 10%) and 37% on 5 changes with doping (mark 50%), which misses.", "For AlN and its alloys alone, the sizes were off by these amounts: static permittivity −35 to +15% (9 values); constants e −13 to +24% (14 values); constants d −22 to +28% (9 values); coupling −4 to +94% (7 values); stiffness −16 to +14% (19 values); optical permittivity −6 to −3% (3 values).", "Most alloys' measured values are films' or resonators', and laboratories differ by up to about half, so that error may not all be the method's. Strained films, GaN's piezoelectric constants and hosts other than AlN, GaN and ZnO weren't checked against measurements.", "Against denser k-meshes, in three alloys, the semilocal permittivities, stiffnesses and e33 moved by 0.2% at most, and the shears' e by under 2%.", "In 8 polar cells VASP, along our DFT code's patterns of shifts, differed on average by 12.6% in the ions' part of ε33, 1.2% in e33 and 0.3% in C33.", "In 12 nitride alloys, the standard deviation between two or three quasi-random arrangements was 0 to 8% in e33, 1 to 12% in d33f and 0 to 5% in ε33."], "phases": {"wurtzite": {"static_permittivity_33": {"r²SCAN+rVV10": 13.45, "r²SCAN": 13.5, "PBEsol": 14.55, "LDA": 14.22}, "static_permittivity_11": {"r²SCAN+rVV10": 9.64, "r²SCAN": 9.68, "PBEsol": 10.24, "LDA": 10.0}, "optical_permittivity_33": {"r²SCAN+rVV10": 5.29, "r²SCAN": 5.27, "PBEsol": 5.84, "LDA": 5.75}, "optical_permittivity_11": {"r²SCAN+rVV10": 5.07, "r²SCAN": 5.05, "PBEsol": 5.55, "LDA": 5.48}, "e33_C_per_m2": {"r²SCAN+rVV10": 2.4, "r²SCAN": 2.31, "PBEsol": 2.54, "LDA": 2.65}, "e31_C_per_m2": {"r²SCAN+rVV10": -0.61, "r²SCAN": -0.57, "PBEsol": -0.64, "LDA": -0.68}, "e15_C_per_m2": {"r²SCAN+rVV10": -0.23, "r²SCAN": -0.21, "PBEsol": -0.25, "LDA": -0.27}, "d33f_pm_per_V": {"r²SCAN+rVV10": 9.95, "r²SCAN": 9.56, "PBEsol": 11.55, "LDA": 11.53}, "e31f_C_per_m2": {"r²SCAN+rVV10": -1.82, "r²SCAN": -1.7, "PBEsol": -2.02, "LDA": -2.16}, "thickness_coupling_kt2_percent": {"r²SCAN+rVV10": 16.7, "r²SCAN": 15.6, "PBEsol": 18.5, "LDA": 19.5}, "C33_GPa": {"r²SCAN+rVV10": 242, "r²SCAN": 242, "PBEsol": 220, "LDA": 230}, "C11_GPa": {"r²SCAN+rVV10": 310, "r²SCAN": 309, "PBEsol": 292, "LDA": 308}, "C12_GPa": {"r²SCAN+rVV10": 135, "r²SCAN": 131, "PBEsol": 132, "LDA": 141}, "C13_GPa": {"r²SCAN+rVV10": 122, "r²SCAN": 119, "PBEsol": 120, "LDA": 129}, "C44_GPa": {"r²SCAN+rVV10": 100, "r²SCAN": 100, "PBEsol": 92, "LDA": 96}, "sound_speed_along_c_km_per_s": {"r²SCAN+rVV10": 7.41, "r²SCAN": 7.39, "PBEsol": 7.15, "LDA": 7.27}, "gap_eV": {"r²SCAN+rVV10": 2.46, "r²SCAN": 2.49, "PBEsol": 2.07, "LDA": 2.02, "HSE06": 3.28}, "lattice_constants_A": {"r²SCAN+rVV10": [3.246, 5.006], "r²SCAN": [3.251, 5.019], "PBEsol": [3.251, 5.002], "LDA": [3.225, 4.955]}, "what_explains_them_in_r²SCAN+rVV10": {"c_over_a": 1.542, "mean_u": 0.3912, "least_and_most_buckling_of_a_column_A": [0.32, 0.65], "volume_per_cation_site_A3": 22.83, "density_g_per_cm3": 5.283, "by_element": {"Al": {"coordination": 3.9, "bond_A": 1.906, "bader_charge_e": 2.49, "born_charge_11_33_e": [2.64, 2.78], "shift_against_N_pm_per_MV_per_cm": 0.27, "shift_against_N_pm_per_percent_of_strain": 1.06}, "Zn": {"coordination": 3.9, "bond_A": 2.045, "bader_charge_e": 1.09, "born_charge_11_33_e": [1.86, 1.97], "shift_against_N_pm_per_MV_per_cm": 0.37, "shift_against_N_pm_per_percent_of_strain": 1.17}, "Hf": {"coordination": 4.0, "bond_A": 2.051, "bader_charge_e": 2.34, "born_charge_11_33_e": [3.61, 4.18], "shift_against_N_pm_per_MV_per_cm": 0.56, "shift_against_N_pm_per_percent_of_strain": 2.66}, "N": {"coordination": 3.8, "bond_A": 1.943, "bader_charge_e": -2.23, "born_charge_11_33_e": [-2.67, -2.88]}}, "mean_stress_in_the_plane_GPa": 3.4, "effective_polar_frequency_11_33_per_cm": [580, 466], "ions'_part_of_the_permittivity_33": {"linear": 8.16, "between fields of ±1 MV/cm": 8.15}, "with_the_ions_clamped": {"e33_C_per_m2": -0.53, "C33_GPa": 402}, "ions'_part_of_e33_C_per_m2": {"linear": 2.93, "between strains of ±0.5%": 2.93}}}}, "changes": {"from": "AlN with Zn on 16.7% of the cation sites and Hf on 16.7% of the cation sites, as a (0001) film at 0% biaxial strain", "the wurtzite phase's static permittivity along c": {"r²SCAN+rVV10": 0.54, "r²SCAN": 0.52, "PBEsol": 0.63, "LDA": 0.62, "methods_agree_on_the_sign": "yes"}, "the wurtzite phase's e33, in C/m²": {"r²SCAN+rVV10": 0.29, "r²SCAN": 0.28, "PBEsol": 0.32, "LDA": 0.33, "methods_agree_on_the_sign": "yes"}, "the wurtzite phase's d33 with its plane clamped, in pm/V": {"r²SCAN+rVV10": 2.0, "r²SCAN": 1.91, "PBEsol": 2.43, "LDA": 2.45, "methods_agree_on_the_sign": "yes"}, "the wurtzite phase's thickness coupling kt², in %": {"r²SCAN+rVV10": 3.9, "r²SCAN": 3.7, "PBEsol": 4.4, "LDA": 4.6, "methods_agree_on_the_sign": "yes"}, "the wurtzite phase's C33, in GPa": {"r²SCAN+rVV10": -24, "r²SCAN": -23, "PBEsol": -23, "LDA": -26, "methods_agree_on_the_sign": "yes"}}, "r²SCAN+rVV10_structure_of_the_wurtzite_phase": {"cell_A": [[9.737, 0.0, 0.0], [0.0, 11.244, 0.0], [0.0, 0.0, 10.011]], "fractional_positions": {"Al": "0.9930 0.0088 0.0001; 0.1647 0.2419 0.0021; 0.0019 0.1617 0.2515; 0.9936 0.0060 0.5027; 0.1619 0.2468 0.5042; 0.9985 0.1693 0.7505; 0.1686 0.4089 0.7486; 0.9989 0.6750 0.2577; 0.1626 0.9296 0.2509; 0.9961 0.4971 0.5151; 0.9867 0.6684 0.7479; 0.1637 0.9353 0.7529; 0.3300 0.1652 0.2545; 0.5038 0.4027 0.2509; 0.5045 0.2438 0.5078; 0.3370 0.4922 0.0041; 0.5058 0.7546 0.9916; 0.5018 0.9280 0.2568; 0.5109 0.7570 0.5071; 0.4994 0.9170 0.7494; 0.8316 0.2394 0.9957; 0.6665 0.1581 0.2548; 0.6685 0.9981 0.5009; 0.8326 0.2439 0.5060; 0.6704 0.1599 0.7455; 0.8261 0.4109 0.7487; 0.6598 0.4992 0.9917; 0.8350 0.9252 0.2553; 0.6709 0.4995 0.5106; 0.8308 0.7557 0.5041; 0.6693 0.6686 0.7546; 0.8331 0.9213 0.7515", "Zn": "0.1654 0.4049 0.2535; 0.3396 0.9989 0.0039; 0.3399 0.0078 0.5001; 0.3307 0.1600 0.7444; 0.5033 0.4134 0.7464; 0.3441 0.6653 0.7553; 0.6673 0.9922 0.0007; 0.8255 0.7636 0.9995", "Hf": "0.9995 0.4957 0.9861; 0.1599 0.7620 0.9760; 0.1693 0.7598 0.5131; 0.5000 0.2442 0.9852; 0.3333 0.6700 0.2252; 0.3355 0.4930 0.4941; 0.8369 0.4095 0.2501; 0.6718 0.6704 0.2403", "N": "0.9972 0.0033 0.1925; 0.1622 0.2376 0.1910; 0.9957 0.1679 0.4416; 0.1504 0.4142 0.4549; 0.9970 0.0068 0.6907; 0.1526 0.2529 0.6902; 0.9978 0.1724 0.9418; 0.1793 0.4089 0.9421; 0.9975 0.5156 0.1913; 0.1525 0.7614 0.1935; 0.9955 0.6625 0.4518; 0.1483 0.9226 0.4388; 0.9963 0.4987 0.7086; 0.1531 0.7588 0.7193; 0.9898 0.6656 0.9343; 0.1537 0.9353 0.9403; 0.3329 0.0004 0.2121; 0.5039 0.2424 0.1970; 0.3328 0.1866 0.4419; 0.5197 0.4095 0.4412; 0.3324 0.9850 0.6951; 0.5123 0.2421 0.6941; 0.3214 0.1683 0.9482; 0.4983 0.4239 0.9514; 0.3451 0.4891 0.2005; 0.5052 0.7668 0.1863; 0.3455 0.6744 0.4377; 0.5146 0.9110 0.4422; 0.3219 0.4972 0.6923; 0.5124 0.7509 0.6929; 0.3393 0.6608 0.9791; 0.4993 0.9068 0.9347; 0.6688 0.9993 0.2068; 0.8331 0.2367 0.1894; 0.6702 0.1650 0.4449; 0.8344 0.4152 0.4546; 0.6686 0.9978 0.6897; 0.8332 0.2493 0.6933; 0.6786 0.1640 0.9329; 0.8190 0.4071 0.9457; 0.6610 0.4907 0.1874; 0.8448 0.7609 0.2083; 0.6700 0.6640 0.4464; 0.8353 0.9179 0.4469; 0.6793 0.5076 0.6956; 0.8308 0.7533 0.6926; 0.6602 0.6609 0.9489; 0.8454 0.9248 0.9356"}}, "run_times": ["one phase's search with PET-MAD, and its r²SCAN+rVV10 relaxations in our DFT code (96 atoms): 194 s on 4 vCPUs (AMD EPYC).", "one phase's search with PET-MAD, and its r²SCAN+rVV10 relaxations in our DFT code (96 atoms): 160 s on 8 vCPUs (AMD EPYC).", "one phase's r²SCAN+rVV10 relaxations in our DFT code as a clamped film, with starts and steps from PET-MAD (96 atoms): 553 s on 8 vCPUs (Intel Xeon).", "r²SCAN+rVV10 relaxations and responses to fields and strains, for 1 phase, in our DFT code (96 atoms): 1,776 s on 16 vCPUs (Intel Xeon).", "the phases relaxed again in r²SCAN, in our DFT code, with steps from PET-MAD (96 atoms): 194 s on 8 vCPUs (Intel Xeon).", "r²SCAN relaxations and responses to fields and strains, for 1 phase, in our DFT code (96 atoms): 633 s on 16 vCPUs (Intel Xeon).", "the phases relaxed again in PBEsol, in our DFT code, with steps from PET-MAD (96 atoms): 175 s on 8 vCPUs (Intel Xeon).", "PBEsol relaxations and responses to fields and strains, for 1 phase, in our DFT code (96 atoms): 669 s on 16 vCPUs (Intel Xeon).", "the phases relaxed again in LDA, in our DFT code, with steps from PET-MAD (96 atoms): 90 s on 8 vCPUs (Intel Xeon).", "LDA relaxations and responses to fields and strains, for 1 phase, in our DFT code (96 atoms): 344 s on 16 vCPUs (AMD EPYC).", "HSE06 single points in our DFT code, with a search for lower electronic states (96 atoms): 145 s on 16 vCPUs (AMD EPYC)."]}